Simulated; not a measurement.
{"title": "H₂O breaking the Ge–Ge back bond of (*Ge)₂Ge(OH)₂, with a second H₂O as the proton's relay, on Si₀.₅Ge₀.₅(100)-(2×1), with one H on each dimer atom (after 1 H₂O)", "sort": "cleavage of a back bond", "process": "chemical etching, by neutral molecules or atoms in a vacuum, with no ions, light or solvent", "equation": "(*Ge)₂Ge(OH)₂ + H₂O(g) + H₂O(g) → (*Ge)Ge(OH)₃ + *GeH + H₂O(g)", "notation": "A star marks an atom that is bound to the rest of the solid, a dot a dangling bond, and (g) one molecule or atom in the gas.", "surface": "Si₀.₅Ge₀.₅(100)-(2×1), with one H on each dimer atom. On the reacting Ge atom, OH took the place of H. The surface had already been through (*Ge)₂(*SiH)Ge(OH) + H₂O(g) → (*Ge)₂Ge(OH)₂ + *SiH₂. Each earlier step gave the lowest such product that a search found, whatever its barrier.", "molecules": ["H₂O, water"], "series": [{"series": "A molecule breaks one of a surface atom's bonds (the etchant: H₂O; the surface: Si₀.₅Ge₀.₅(100)-(2×1), with one H on each dimer atom; the site: 1; the bond: to *Ge (a back bond); the atom's end groups: (OH)₂; the atom's bonds to the solid: 2; the earlier steps: 1 × H₂O)", "what_changes": "the proton's relay", "here": "H₂O"}, {"series": "A molecule breaks one of a surface atom's bonds (the etchant: H₂O; the proton's relay: H₂O; the atom's end groups: (OH)₂; the atom's bonds to the solid: 2; the earlier steps: 1 × H₂O; the kind of bond: one to the solid)", "what_changes": "the surface and its site, and where an atom has unlike bonds the one that breaks", "here": "Si₀.₅Ge₀.₅(100)-(2×1), with one H on each dimer atom; site 1; (*Ge)₂Ge(OH)₂; bond to *Ge (a back bond)"}, {"series": "A molecule breaks one of a surface atom's bonds (the etchant: H₂O; the proton's relay: H₂O; the surface: Si₀.₅Ge₀.₅(100)-(2×1), with one H on each dimer atom; the site: 1; the atom's end groups at first: (OH); the kind of bond: one to the solid; the earlier steps' gas: H₂O)", "what_changes": "the number of earlier steps on that atom, and where an atom has unlike bonds the one that breaks", "here": "1, (*Ge)₂Ge(OH)₂, bond to *Ge (a back bond)"}], "method": {"slab": "The slab was cut from the bulk crystal, with 7 atomic layers and an H-capped back. The lowest 2 layers and their H are held. For this record DFT relaxed all but the 32 held atoms of the slab's 84 (Ge₂₈Si₂₈H₂₆O₂), in a periodic cell of 11.07 by 11.07 Å at 90° (1.22 nm²) that is 27.5 Å high.", "dft": "Plane-wave PAW DFT in our DFT code, with a cutoff of 540 eV (around which the plane waves fade out), a 2×2 mesh of k-points shifted from Γ by 0.5 and 0.5 of a step, Gaussian smearing of 0.01 eV and a dipole correction. Each gas is one molecule in a box, at the same cutoff. Structures were converged on r²SCAN+rVV10's own forces, to 0.03 eV/Å unless a doubt says otherwise, by our optimiser, in which a learned potential only chooses the next point. Each energy is then a single point with a search for lower electronic states, magnetic ones included. The values in HSE06-D3(BJ), rev-vdW-DF2, RPBE and ωB97M-V are such single points on r²SCAN+rVV10's structures, and not those methods' own minima or saddles. RPBE has no dispersion term, so can put a state that dispersion binds, as it does a large adsorbed molecule, far too high. VASP 6.6.1 repeated r²SCAN+rVV10's single points, with its own PAW datasets and a cutoff of 600 eV.", "search": "Paths were searched with the potential PET-MAD (PET-MAD-S 1.6, learned from r²SCAN without spin), with D3(BJ) added. From 2 choices of reacting atoms it relaxed 206 poses with the bonds half made, tried to climb from 33 of them to saddles, and drove the bonds from 16 other starts, and found 14 paths, repeats included. 4 of the lowest paths were then tried in DFT. Each saddle has a negative curvature in DFT, and was followed down on both sides. A lower path, or another reaction altogether, may exist. Any barrier between the gas and the path's start wasn't searched for in DFT. Beside those counts, a second search from 40 new starts, with another learned potential, offered DFT no further path. The lowest product was also sought by a second search, from new starts. Adsorbed forms were then sought again, by 236 relaxations on PET-MAD, this time also keeping those in which a proton passes to a base. DFT relaxed none of the new forms. ", "clusters": "A value “on a cluster” is the slab's in ωB97M-V, plus the named method's less ωB97M-V's on H18Ge3O4Si3, which is cut from each structure around the reacting atoms, with H on its 11 cut bonds. A gas is its own cluster. Those runs are our DFT code's, all-electron and scalar-relativistic, with the functionals in x2c-TZVPPall with added diffuse functions, and with no counterpoise correction. CCSD(T) is on restricted Hartree–Fock orbitals, with a frozen core and frozen natural orbitals, in x2c-TZVPPall, and MP2 adds the step to x2c-QZVPPall with diffuse functions, without extrapolating. Whatever the cluster leaves out, such as most of a molecule's binding by dispersion, stays the hybrid's. As a test of the cut, the change from r²SCAN+rVV10 to ωB97M-V in the barrier differs by 0.01 eV between cluster and slab, or 1% of that value.", "zero_point_terms": "They are harmonic, from the vibrations of 17 atoms at and around the reacting bonds, with all the others held.", "warnings": "The optimiser's points go through the program's interface for dynamics, which can warn of a trajectory's energy whenever the search jumps to an unrelated structure. A real change of electronic state at a given structure shows against its single point, and is then listed as a doubt."}, "known_errors": ["Where 17 saddles from the same search were set against experiments, mostly for small molecules on silicon and metals, r²SCAN+rVV10's energy from the gas was off by 0.38 eV on average (70% of their mean size), and too low in 16. Against seven measured activation energies of eliminations from silanes, halodisilanes and germanes in the gas, r²SCAN+rVV10 with zero-point terms was off by 0.18 eV on average (8%), and missed our mark on the changes between like reactions (0.28 eV off, or about 100% of their mean size). On those molecules ωB97M-V (7%) and CCSD(T) (5%) met our marks. The highest step of one atom's removal didn't predict the measured activation energies of eight whole etches of Si and SiO₂, and missed our mark. Three of those, all by halogens or their atoms, had a stage for which no path to a stable product was found, and the other five were off by 0.8 eV on average (about 80%).", "In a random 44 steps with a whole barrier, a harder search from another seed moved that by a mean 0.04 eV (3%), and lowered no highest saddle by over 0.05 eV, but in two it found only a barrier 0.3 or 0.5 eV (5 or 48%) higher. Of eight with a partial or stray path, it lowered one by 1.05 eV (75% of those barriers' mean). Of 11 with no barrier, it gave a saddle in one. ", "Energies are electronic ones, extrapolated to no smearing, with no zero-point, thermal or entropy terms and no spin–orbit coupling. They hold for this slab and coverage, and the slab's size wasn't varied for this case.", "A lower adsorbed form may still lie nearby. ", "A surface that earlier steps prepared may not be in its lowest form. "], "doubts": ["The alloy is one random arrangement, with each layer half Ge and every dimer Si–Ge, whereas Ge gathers at a real face."], "reacting_bonds": {"mechanism_searched": "The reacting Ge atom gains OH, and the Ge atom from which it parts gains H. The proton goes by way of a second H₂O, which takes it and gives up one of its own.", "site_and_mechanism": "by a relay", "bonds_to_form": ["Ge52–O85", "O88–H86", "Ge45–H89"], "bonds_to_break": ["O85–H86", "O88–H89", "Ge52–Ge45"]}, "outcome": "One saddle was found on the path. ", "values": [{"quantity": "barrier", "definition": "The energy of the saddle less that of the path's start.", "eV": {"r²SCAN+rVV10": 1.91, "CCSD(T) on a cluster": 2.24, "HSE06-D3(BJ)": 2.13, "rev-vdW-DF2": 1.93, "RPBE": 2.2, "ωB97M-V": 2.13, "r²SCAN+rVV10 in VASP": 1.92}, "agreement": "The slab's 4 methods with dispersion span 0.22 eV, or 12% of r²SCAN+rVV10's value.", "zero_point_term_to_add_eV": {"r²SCAN+rVV10": -0.14}}, {"quantity": "saddle's energy from the gas", "definition": "The energy of the saddle less that of the reactants apart. It's negative where the saddle lies below the gas's level.", "eV": {"r²SCAN+rVV10": 0.86, "CCSD(T) on a cluster": 1.26, "HSE06-D3(BJ)": 1.13, "rev-vdW-DF2": 0.97, "RPBE": 1.81, "ωB97M-V": 1.13, "r²SCAN+rVV10 in VASP": 0.85}, "agreement": "The slab's 4 methods with dispersion agree on the sign, and span 0.27 eV, or 31% of r²SCAN+rVV10's value. RPBE, without dispersion, has the same sign as r²SCAN+rVV10.", "zero_point_term_to_add_eV": {"r²SCAN+rVV10": 0.07}}, {"quantity": "reverse barrier", "definition": "The energy of the saddle less that of the path's end.", "eV": {"r²SCAN+rVV10": 1.09, "CCSD(T) on a cluster": 1.4, "HSE06-D3(BJ)": 1.14, "rev-vdW-DF2": 1.01, "RPBE": 1.18, "ωB97M-V": 1.36, "r²SCAN+rVV10 in VASP": 1.07}, "agreement": "The slab's 4 methods with dispersion span 0.35 eV, or 32% of r²SCAN+rVV10's value.", "zero_point_term_to_add_eV": {"r²SCAN+rVV10": -0.03}}, {"quantity": "adsorption energy", "definition": "The energy of the path's start less that of the reactants apart. It's negative where the gas binds, before it reacts. Only places near the reacting sites were searched.", "eV": {"r²SCAN+rVV10": -1.04, "CCSD(T) on a cluster": -0.98, "HSE06-D3(BJ)": -1.0, "rev-vdW-DF2": -0.96, "RPBE": -0.39, "ωB97M-V": -1.0, "r²SCAN+rVV10 in VASP": -1.06}, "agreement": "The slab's 4 methods with dispersion agree on the sign, and span 0.08 eV, or 8% of r²SCAN+rVV10's value. RPBE, without dispersion, has the same sign as r²SCAN+rVV10.", "zero_point_term_to_add_eV": {"r²SCAN+rVV10": 0.21}}, {"quantity": "reaction energy", "definition": "The energy of the products apart less that of the reactants apart. It's negative where the step releases energy. The surface after was relaxed from this path's end, and may not be in its lowest form.", "eV": {"r²SCAN+rVV10": 0.15, "CCSD(T) on a cluster": 0.18, "HSE06-D3(BJ)": 0.3, "rev-vdW-DF2": 0.25, "RPBE": 0.61, "ωB97M-V": 0.12, "r²SCAN+rVV10 in VASP": 0.17}, "agreement": "The slab's 4 methods with dispersion agree on the sign, and span 0.18 eV, or 120% of r²SCAN+rVV10's value. RPBE, without dispersion, has the same sign as r²SCAN+rVV10.", "zero_point_term_to_add_eV": {"r²SCAN+rVV10": 0.0}}, {"quantity": "reaction energy before anything leaves", "definition": "The energy of the path's end less that of the reactants apart.", "eV": {"r²SCAN+rVV10": -0.23, "CCSD(T) on a cluster": -0.14, "HSE06-D3(BJ)": 0.0, "rev-vdW-DF2": -0.04, "RPBE": 0.63, "ωB97M-V": -0.23, "r²SCAN+rVV10 in VASP": -0.21}, "agreement": "The slab's 4 methods with dispersion span 0.23 eV, or 100% of r²SCAN+rVV10's value. RPBE, without dispersion, has the opposite sign to r²SCAN+rVV10.", "zero_point_term_to_add_eV": {"r²SCAN+rVV10": 0.1}}, {"quantity": "desorption energy of what leaves", "definition": "The energy of the products apart less that of the path's end. It includes the surface's relaxation afterwards, and no barrier to it was searched for.", "eV": {"r²SCAN+rVV10": 0.37, "CCSD(T) on a cluster": 0.32, "HSE06-D3(BJ)": 0.31, "rev-vdW-DF2": 0.29, "RPBE": -0.02, "ωB97M-V": 0.35, "r²SCAN+rVV10 in VASP": 0.38}, "agreement": "The slab's 4 methods with dispersion agree on the sign, and span 0.08 eV, or 22% of r²SCAN+rVV10's value.", "zero_point_term_to_add_eV": {"r²SCAN+rVV10": -0.1}}], "rate_constants": {"about": "log₁₀ of rates in s⁻¹ over one saddle at one site, by harmonic transition-state theory. Each takes its method's energies, and r²SCAN+rVV10's quantum vibrations of the atoms that the zero-point terms cover, with those under 50 cm⁻¹ raised to that. The spread is that of the methods with dispersion. It isn't the whole error, since tunnelling, other paths, anharmonic motion and the other atoms' entropy are left out. None is given where a barrier is too low for the theory, or from a molecule that the method binds by under 3kT. They haven't been checked against measurements, and aren't rates of growth or etching.", "tables": [{"of": "From the path's start over the saddle. The molecule can desorb instead, so this doesn't rank gases by how readily they react.", "rates": [{"celsius": 25, "log10_per_second": {"r²SCAN+rVV10": -18.1, "CCSD(T) on a cluster": -23.7, "HSE06-D3(BJ)": -21.9, "rev-vdW-DF2": -18.5, "RPBE": -23.1, "ωB97M-V": -21.8}, "spread_in_decades": 5.6}, {"celsius": 250, "log10_per_second": {"r²SCAN+rVV10": -5.4, "CCSD(T) on a cluster": -8.6, "HSE06-D3(BJ)": -7.6, "rev-vdW-DF2": -5.6, "RPBE": -8.2, "ωB97M-V": -7.5}, "spread_in_decades": 3.2}, {"celsius": 600, "log10_per_second": {"r²SCAN+rVV10": 1.4, "CCSD(T) on a cluster": -0.6, "HSE06-D3(BJ)": 0.1, "rev-vdW-DF2": 1.2, "RPBE": null, "ωB97M-V": 0.1}, "spread_in_decades": 2.0}]}, {"of": "Backwards from the path's end over the saddle. The molecule can desorb instead, so this doesn't rank gases by how readily they react.", "rates": [{"celsius": 25, "log10_per_second": {"r²SCAN+rVV10": -6.0, "CCSD(T) on a cluster": -11.2, "HSE06-D3(BJ)": -6.8, "rev-vdW-DF2": -4.6, "RPBE": null, "ωB97M-V": -10.5}, "spread_in_decades": 6.6}, {"celsius": 250, "log10_per_second": {"r²SCAN+rVV10": 1.5, "CCSD(T) on a cluster": -1.5, "HSE06-D3(BJ)": 1.1, "rev-vdW-DF2": 2.3, "RPBE": null, "ωB97M-V": -1.0}, "spread_in_decades": 3.8}, {"celsius": 600, "log10_per_second": {"r²SCAN+rVV10": 5.5, "CCSD(T) on a cluster": null, "HSE06-D3(BJ)": null, "rev-vdW-DF2": null, "RPBE": null, "ωB97M-V": 4.0}}]}]}, "notes": ["A separate search over sites and conformers found no product of this equation alone that lies more than 0.05 eV below this path's.", "HSE06-D3(BJ)'s values are less sure, since the program warned of the saddle (dispersion reference change)."], "states": {"about": "All of these are r²SCAN+rVV10's, unless a key names another method. An atom's number is its place in the cell, and a bonded neighbour is any atom within about 1.3 times the sum of the covalent radii, which at a saddle can be a mere contact. Energies count from the surface before the step, with any arriving gas far away. An imaginary wavenumber is from DFT's curvature along a direction that the optimiser's model gave, so its size is a lower limit. Stiff vibrations are the harmonic ones above 1300 cm⁻¹, of the atoms around the reacting bonds alone. Bader's charges are left out where their basins were doubtful, and on a slab with covalent bonds between like atoms, where their signs can mislead. Löwdin's are on another scale, and are too positive by the electrons that their orbitals miss, as their mean shows. A slab's gap and edges are those of the whole thin slab at its k-points, surface states and underside included, so they aren't the material's own. Those points omit Γ, so they can overstate even the slab's gap, and serve only to compare states. Where a molecule has no bound empty level, its LUMO is a state of its box. The dipole is the whole cell's, and is positive where its positive end is on top.", "in_order": [{"state": "the surface before the step", "is": "a minimum", "lengths_Å": {"Ge52–Ge45": 2.44}, "stiff_vibrations_per_cm": [2168, 3753, 3794], "bonded_neighbours_Å": {"Ge45": "Si53 2.39, Si37 2.40, Si40 2.43, Ge52 2.44", "Ge52": "O82 1.78, O80 1.80, Ge44 2.44, Ge45 2.44"}, "loewdin_charges_e": {"Ge45": -0.13, "Ge52": 0.93, "mean of all atoms": 0.03}, "gap_eV": {"r²SCAN+rVV10": 1.68, "HSE06-D3(BJ)": 2.08}, "band_edges_from_the_vacuum_eV": {"r²SCAN+rVV10": {"highest_filled": -5.05, "lowest_empty": -3.38}, "HSE06-D3(BJ)": {"highest_filled": -5.28, "lowest_empty": -3.2}}, "dipole_e_Å": -0.02}, {"state": "the first arriving gas", "is": "a molecule of H₂O", "lengths_Å": {"O85–H86": 0.96}, "stiff_vibrations_per_cm": [1642, 3811, 3913], "bonded_neighbours_Å": {"O85": "H86 0.96, H87 0.96", "H86": "O85 0.96"}, "loewdin_charges_e": {"O85": -0.73, "H86": 0.43, "mean of all atoms": 0.04}, "homo_lumo_gap_eV": {"r²SCAN+rVV10": 7.22, "HSE06-D3(BJ)": 7.97}}, {"state": "the second arriving gas", "is": "a molecule of H₂O", "lengths_Å": {"O88–H89": 0.96}, "stiff_vibrations_per_cm": [1642, 3811, 3913], "bonded_neighbours_Å": {"O88": "H89 0.96, H90 0.96", "H89": "O88 0.96"}, "loewdin_charges_e": {"O88": -0.73, "H89": 0.43, "mean of all atoms": 0.04}, "homo_lumo_gap_eV": {"r²SCAN+rVV10": 7.22, "HSE06-D3(BJ)": 7.97}}, {"state": "the path's start", "is": "a minimum", "energy_eV": -1.04, "lengths_Å": {"Ge52–O85": 3.57, "O88–H86": 1.76, "Ge45–H89": 6.65, "O85–H86": 0.98, "O88–H89": 0.96, "Ge52–Ge45": 2.42}, "bonded_neighbours_Å": {"Ge45": "Si53 2.39, Si37 2.39, Si40 2.43, Ge52 2.42", "Ge52": "O80 1.78, O82 1.82, Ge45 2.42, Ge44 2.43", "O85": "H87 0.96, H86 0.98", "H86": "O85 0.98", "O88": "H89 0.96, H90 0.98", "H89": "O88 0.96"}, "loewdin_charges_e": {"Ge45": -0.11, "Ge52": 0.89, "O85": -0.71, "H86": 0.4, "O88": -0.71, "H89": 0.42, "mean of all atoms": 0.03}, "gap_eV": {"r²SCAN+rVV10": 1.71, "HSE06-D3(BJ)": 2.11}, "dipole_e_Å": -0.12}, {"state": "the saddle", "is": "a saddle", "energy_eV": 0.86, "lengths_Å": {"Ge52–O85": 1.83, "O88–H86": 1.02, "Ge45–H89": 1.87, "O85–H86": 1.58, "O88–H89": 1.23, "Ge52–Ge45": 3.75}, "angles_deg": {"H86–O85–Ge52": 99, "Ge45–Ge52–O85": 100, "O85–H86–O88": 157, "H89–O88–H86": 103, "O88–H89–Ge45": 162, "Ge52–Ge45–H89": 49}, "imaginary_wavenumber_per_cm": 807, "bonded_neighbours_Å": {"Ge45": "H89 1.87, Si37 2.39, Si53 2.40, Si40 2.45", "Ge52": "O80 1.78, O82 1.80, O85 1.83, Ge44 2.44", "O85": "H87 0.96, Ge52 1.83", "H86": "O88 1.02", "O88": "H90 0.98, H86 1.02, H89 1.23", "H89": "O88 1.23, Ge45 1.87"}, "loewdin_charges_e": {"Ge45": -0.29, "Ge52": 1.19, "O85": -0.72, "H86": 0.4, "O88": -0.55, "H89": 0.23, "mean of all atoms": 0.03}, "gap_eV": {"r²SCAN+rVV10": 1.56, "HSE06-D3(BJ)": 1.95}, "dipole_e_Å": 0.22}, {"state": "the path's end", "is": "a minimum", "energy_eV": -0.23, "lengths_Å": {"Ge52–O85": 1.79, "O88–H86": 0.97, "Ge45–H89": 1.53, "O85–H86": 2.06, "O88–H89": 3.14, "Ge52–Ge45": 3.88}, "stiff_vibrations_per_cm": [1681, 2081, 2204, 3712, 3742, 3763, 3809, 3817], "bonded_neighbours_Å": {"Ge45": "H89 1.53, Si53 2.38, Si37 2.39, Si40 2.42", "Ge52": "O82 1.79, O80 1.79, O85 1.79, Ge44 2.44", "O85": "H87 0.96, Ge52 1.79", "H86": "O88 0.97", "O88": "H86 0.97, H90 0.97", "H89": "Ge45 1.53"}, "loewdin_charges_e": {"Ge45": 0.04, "Ge52": 1.24, "O85": -0.72, "H86": 0.41, "O88": -0.73, "H89": -0.05, "mean of all atoms": 0.03}, "gap_eV": {"r²SCAN+rVV10": 1.79, "HSE06-D3(BJ)": 2.2}, "dipole_e_Å": -0.23}, {"state": "the surface after the step", "is": "a minimum", "lengths_Å": {"Ge52–O85": 1.78, "Ge45–H89": 1.53, "Ge52–Ge45": 3.78}, "stiff_vibrations_per_cm": [2050, 2174, 3756, 3758, 3815], "bonded_neighbours_Å": {"Ge45": "H89 1.53, Si53 2.38, Si37 2.38, Si40 2.43", "Ge52": "O85 1.78, O80 1.79, O82 1.79, Ge44 2.44", "O85": "H87 0.96, Ge52 1.78", "H89": "Ge45 1.53"}, "loewdin_charges_e": {"Ge45": 0.05, "Ge52": 1.26, "O85": -0.73, "H89": -0.06, "mean of all atoms": 0.03}, "gap_eV": {"r²SCAN+rVV10": 1.8, "HSE06-D3(BJ)": 2.2}, "band_edges_from_the_vacuum_eV": {"r²SCAN+rVV10": {"highest_filled": -5.29, "lowest_empty": -3.5}, "HSE06-D3(BJ)": {"highest_filled": -5.53, "lowest_empty": -3.32}}, "dipole_e_Å": -0.13}, {"state": "the leaving gas", "is": "a molecule of H₂O", "lengths_Å": {"O88–H86": 0.96}, "stiff_vibrations_per_cm": [1642, 3808, 3911], "bonded_neighbours_Å": {"H86": "O88 0.96", "O88": "H90 0.96, H86 0.96"}, "loewdin_charges_e": {"H86": 0.43, "O88": -0.73, "mean of all atoms": 0.04}, "homo_lumo_gap_eV": {"r²SCAN+rVV10": 7.22, "HSE06-D3(BJ)": 7.97}}]}, "structures": {"about": "Positions in Å of the reacting groups and the atoms that hold them, with the vacuum along +z. The minima and saddles are r²SCAN+rVV10's. The slab is periodic in its plane, so two bonded atoms may be printed a cell apart.", "the path's start": "Si37 8.23 5.52 12.41; Si40 11.15 2.76 12.55; Ge44 6.82 1.37 13.94; Ge45 9.70 4.25 13.81; Ge52 8.44 2.69 15.17; Si53 10.53 6.06 15.13; O80 9.72 1.64 15.83; O82 7.67 3.45 16.63; O85 8.37 -0.08 17.42; H86 7.63 0.41 17.83; H87 8.01 -0.91 17.09; O88 6.58 1.70 18.42; H89 5.62 1.65 18.38; H90 6.84 2.40 17.78", "the saddle": "Si37 8.28 5.51 12.44; Si40 11.03 2.80 12.62; Ge44 6.82 1.26 13.91; Ge45 9.50 4.15 13.98; Ge52 7.99 1.41 16.05; Si53 10.57 6.03 15.02; O80 7.94 -0.30 16.55; O82 9.60 1.96 16.64; O85 7.08 2.40 17.29; H86 7.86 3.76 17.14; H87 6.13 2.40 17.12; O88 8.63 4.38 16.90; H89 8.79 4.17 15.71; H90 9.40 3.87 17.21", "the path's end": "Si37 8.27 5.57 12.37; Si40 11.10 2.76 12.56; Ge44 6.82 1.29 13.96; Ge45 9.66 4.27 13.80; Ge52 7.99 1.60 16.08; Si53 10.52 6.03 15.16; O80 8.29 -0.05 16.68; O82 9.66 2.20 16.31; O85 7.06 2.50 17.32; H86 7.98 4.33 17.56; H87 6.12 2.54 17.12; O88 8.79 4.82 17.37; H89 8.58 3.48 14.54; H90 9.41 4.09 17.19"}, "run_times": ["relaxations with the learned potential PET-MAD and D3(BJ), 2 runs (81 to 84 atoms): 84 to 229 s each on 8 vCPUs (AMD EPYC).", "r²SCAN+rVV10 relaxation in our DFT code, with the learned potential PET-MAD choosing the steps, 21 runs (81 to 90 atoms): 39 to 372 s each on 16 vCPUs (AMD EPYC, AMD EPYC 9755, Intel Xeon, Intel Xeon 6975P-C).", "r²SCAN+rVV10 single point in our DFT code, with a search for lower electronic states, 27 runs (81 to 90 atoms): 64 to 578 s each on 16 vCPUs (AMD EPYC, AMD EPYC 9755, Intel Xeon).", "search for the lowest product with the learned potential PET-MAD and D3(BJ), 3 runs (84 to 90 atoms): 268 to 518 s each on 16 vCPUs (AMD EPYC).", "r²SCAN+rVV10 relaxation of a molecule in our DFT code, with the learned potential PET-MAD choosing the steps, 3 runs (3 atoms): 9 to 25 s each on 8 vCPUs (AMD EPYC, Intel Xeon).", "r²SCAN+rVV10 single point of a molecule in our DFT code, with a search for lower electronic states, 3 runs (3 atoms): 13 to 22 s each on 8 vCPUs (AMD EPYC, Intel Xeon).", "search for the step's paths with the learned potential PET-MAD and D3(BJ) (90 atoms): 3,125 s on 16 vCPUs (Intel Xeon).", "starts for a second search with the learned potential PET-MAD and D3(BJ) (90 atoms): 221 s on 8 vCPUs (AMD EPYC).", "searches for saddles and their ends with a learned potential, and not DFT (90 atoms): 324 s on one shared H100.", "r²SCAN+rVV10 search for saddles and their ends in our DFT code, with the learned potential PET-MAD choosing the steps (90 atoms): 2,767 s on 16 vCPUs (AMD EPYC).", "first guesses at the step's saddles with the learned potential PET-MAD and D3(BJ) (87 atoms): 339 s on 16 vCPUs (AMD EPYC).", "relaxations with a learned potential, and not DFT (87 atoms): 56 s on one shared H100.", "checks of the proposed structures with the learned potential PET-MAD and D3(BJ) (87 atoms): 17 s on 8 vCPUs (Intel Xeon).", "rev-vdW-DF2 single point in our DFT code, with a search for lower electronic states, 2 runs (84 to 87 atoms): 107 to 150 s each on 16 vCPUs (AMD EPYC 9755, Intel Xeon).", "RPBE single point in our DFT code, with a search for lower electronic states, 2 runs (84 to 87 atoms): 79 to 110 s each on 16 vCPUs (AMD EPYC, AMD EPYC 9755).", "HSE06-D3(BJ) single point in our DFT code, with a search for lower electronic states, 2 runs (84 to 87 atoms): 681 to 811 s each on 16 vCPUs (AMD EPYC, Intel Xeon 6975P-C).", "ωB97M-V single point in our DFT code, with a search for lower electronic states, 2 runs (84 to 87 atoms): 1,635 to 2,344 s each on 16 vCPUs (AMD EPYC).", "rev-vdW-DF2 single point of a molecule in our DFT code, with a search for lower electronic states, 3 runs (3 atoms): 9 to 37 s each on 8 vCPUs (AMD EPYC, Intel Xeon).", "RPBE single point of a molecule in our DFT code, with a search for lower electronic states, 3 runs (3 atoms): 6 to 15 s each on 8 vCPUs (AMD EPYC, Intel Xeon).", "HSE06-D3(BJ) single point of a molecule in our DFT code, with a search for lower electronic states, 3 runs (3 atoms): 11 to 27 s each on 8 vCPUs (AMD EPYC, Intel Xeon).", "ωB97M-V single point of a molecule in our DFT code, with a search for lower electronic states, 3 runs (3 atoms): 30 to 85 s each on 8 vCPUs (AMD EPYC, Intel Xeon).", "rev-vdW-DF2 single points on 4 structures in our DFT code, with a search for lower electronic states, 2 runs (90 atoms): 228 to 480 s each on 16 vCPUs (AMD EPYC).", "RPBE single points on 4 structures in our DFT code, with a search for lower electronic states, 2 runs (90 atoms): 223 to 319 s each on 16 vCPUs (AMD EPYC, Intel Xeon).", "HSE06-D3(BJ) single points on 4 structures in our DFT code, with a search for lower electronic states (90 atoms): 2,501 s on 16 vCPUs (Intel Xeon).", "ωB97M-V single points on 4 structures in our DFT code, with a search for lower electronic states (90 atoms): 6,615 s on 16 vCPUs (AMD EPYC).", "r²SCAN+rVV10 force constants by finite differences in our DFT code, 9 runs (84 to 90 atoms): 897 to 4,792 s each on 16 vCPUs (AMD EPYC, AMD EPYC 9755, Intel Xeon).", "r²SCAN+rVV10 force constants by finite differences in our DFT code, 3 runs (3 atoms): 32 to 99 s each on 8 vCPUs (AMD EPYC, AMD EPYC 9755).", "search for adsorbed complexes with the learned potential PET-MAD and D3(BJ), 4 runs (90 atoms): 430 to 712 s each on 16 vCPUs (Intel Xeon).", "r²SCAN+rVV10 search for a saddle and its ends in our DFT code, with the learned potential PET-MAD choosing the steps (90 atoms): 1,131 s on 16 vCPUs (Intel Xeon).", "HSE06-D3(BJ) single points on 4 structures in our DFT code, with a search for lower electronic states (90 atoms): 104 s on one H100.", "ωB97M-V single points on 4 structures in our DFT code, with a search for lower electronic states (90 atoms): 230 s on one H100.", "single points of a molecule or a capped cluster in HSE06-D3(BJ), ωB97M-V, r²SCAN+rVV10, in a triple-zeta basis, in our DFT code, 7 runs (3 to 28 atoms): 2 to 91 s each on 8 vCPUs (AMD EPYC, Intel Xeon).", "CCSD(T) of a molecule or a capped cluster in a triple-zeta basis, with MP2 in a quadruple-zeta one, in our DFT code, 5 runs (22 to 28 atoms): 209 to 320 s each on 32 vCPUs (AMD EPYC 9755, Intel Xeon).", "CCSD(T) of a molecule or a capped cluster in a triple-zeta basis, with MP2 in a quadruple-zeta one, in our DFT code, 2 runs (3 atoms): 3 to 8 s each on 8 vCPUs (AMD EPYC, Intel Xeon)."]}